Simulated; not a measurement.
{"formula": "NiPd2Pt5", "space_group": "I4/mmm", "property": "magnetocrystalline anisotropy and orbital moments", "method": {"name": "r²SCAN with spin–orbit coupling, in the projected form, by second variation, summed by tetrahedra", "program": "dft", "known_error": "On 20 ferromagnetic metals in our tests, given their measured structures and orders, it had the measured easy direction for 16 and the anisotropy constant within a factor of two for 10, but another order can reverse its sign. r²SCAN has no unique form for spins that can tilt. On 60 random magnets with small cells, in the DFT code but with smearing, older PAW data and coarser k-meshes, the spin–orbit part in its multicollinear form, which we trust less, differed from the projected form's by a median of 21%, and had the other sign for 6. In the projected form, second variation came within 10% of self-consistent runs for 56 of the 58 of those that had both."}, "notes": ["The anisotropy field is 2K/M, the magnetic hardness is √(K/μ₀M²), and the bound on the energy product is for a coercivity as large as that field.", "With so heavy an element, second variation can be a third off a self-consistent result.", "The anisotropy is for 0 K, and includes the dipolar energy. We haven't tested the orbital moments against measurements.", "An element's sites are numbered as they come in the structure.", "The remaining notes are on the crystal's structure and ground state.", "r²SCAN can give a metal moments that are too large, or that the real one lacks, and can choose the wrong order."], "caution": "The crystal's structure or ground state is in some doubt; see the notes after the results.", "structure": {"cell": {"a": 3.889, "c": 15.585}, "sites": [["Ni", "2a", 0, 0, 0], ["Pd", "4e", 0, 0, 0.2524], ["Pt", "2b", 0, 0, 0.5], ["Pt", "8g", 0, 0.5, 0.1207]], "relaxed_in": "r²SCAN", "starting_structure": "a calculated one from the Alexandria database"}, "values": {"anisotropy_constant_MJ_per_m3": 1.51, "anisotropy_energy_meV_per_magnetic_atom": 1.1, "easy_axis": "[0 1 −0.34]", "hard_axis": "a", "direction_is_clear_of_the_k_point_error": true, "anisotropy_field_T": 17, "magnetic_hardness_parameter": 6.01, "bound_on_the_energy_product_kJ_per_m3": 10, "spin_magnetisation_T": 0.23, "orbital_moments_μB": {"spins along [0 1 −0.34]": {"Ni": 0.013, "Pd": 0.004, "Pt1": 0.048, "Pt2": 0.047}, "spins along [0 1 0.18]": {"Ni": 0.013, "Pd": 0.001, "Pt1": 0.042, "Pt2": 0.053}}}, "ground_state": {"method": "r²SCAN", "program": "dft", "energy_above_hull_meV_per_atom": 0, "magnetic_order": "ferromagnetic", "kind_of_order_is_decided_in_this_method": false}, "notes_on_the_results": {"notes": ["Spin–orbit coupling is added to the collinear state by second variation. In r²SCAN the spin moments within atomic spheres are Ni 1.23, Pd 0.14, Pt1 0.17, Pt2 0.18 μB.", "The easiest direction is [0 1 −0.34]. Spins along [0 1 0.18] cost 1.11 meV per magnetic atom more, and along a, the hardest, 1.59. The barrier between the first two is K = 1.51 MJ/m³, to within about 0.11 from the k-points and how they are summed. The order has less symmetry than the crystal, and these directions are for one of its domains.", "In meV per magnetic atom, the energy along [0 1 0.18] less that along [0 1 −0.34] is made of +1.03 from spin–orbit coupling in second variation with smearing, +0.08 from removing the smearing and +0.00 from the dipolar fields between the atoms (without a sample's shape). Half the change in each element's spin–orbit energy is Ni −0.02, Pd −0.13, Pt +0.64. That splits what two elements cause together equally between them, and would add up to the first part if second order were exact. Here the shares add up to +0.49, which is far from it, so they are at best a rough guide to which element causes the anisotropy.", "Orbital moments are means over a site's atoms, projected on orthogonalised (Löwdin) atomic orbitals, in second variation, and positive where parallel to the atom's spin.", "The dipolar part is summed over the spin density of the run without spin–orbit coupling. It leaves out each atom's field on itself, taking an atom to be all the points that lie nearest to it.", "In its projected form, r²SCAN sees the spin density only along the direction that is being tested, so a tilt of the spins away from that direction has no exchange field.", "By the DFT code's own check, second variation's spin–orbit part may be off even in sign, through terms of higher order in the coupling or too coarse a k-mesh.", "The finest k-mesh has 5,400 points. The directions' energies are summed on it by tetrahedra, which have no smearing but converge more slowly with the k-mesh. The density, the spin and orbital moments and the elements' shares have a Gaussian smearing of 0.1 eV. The PAW data and the cutoff, of 627 eV, are the defaults of the DFT code.", "The remaining notes are on the crystal's structure and ground state.", "A distortion to a lower symmetry strains the crystal by up to 0.3% and shifts atoms by up to 0.02 Å, which is averaged out in the structure that is given."]}, "run_times": {"this_property": ["r²SCAN single point (16 atoms, 200 k-points, spin-polarised): 65 s on 16 vCPUs (Intel Xeon).", "NumPy and SciPy, dipolar sum over the spin density: 4 s on 16 vCPUs (Intel Xeon).", "r²SCAN single point with force-theorem magnetic anisotropy, continued from the converged state, 2 runs (16 atoms, 200 k-points, spin-polarised): 13 min (1,600-point k-mesh for the non-self-consistent bands) and 36 min (5,400-point k-mesh for the non-self-consistent bands) on 16 vCPUs (Intel Xeon).", "Together these used 14 vCPU-hours."]}}